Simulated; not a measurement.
{"formula": "Rb2HfBr4F2", "space_group": "C2/m", "property": "Bader charges", "method": {"name": "r²SCAN+rVV10, with Bader's analysis of the density", "program": "our DFT code", "known_error": "In our tests on over 100 crystals, our DFT code's and VASP's mean charges of an element differed by 0.01 e in the median, and by about 0.3 e at most, in perchlorates, where our DFT code's match a calculation with all the electrons."}, "notes": ["A Bader charge is not an oxidation state: in a salt it's usually smaller, and in an alloy it also counts how the atoms share the space.", "Our own script averages the atoms' charges, and gives any maximum of the density on a bond between two like atoms of a non-metal or metalloid to those atoms.", "The values leave out spin–orbit coupling.", "The remaining notes are on the crystal's structure and ground state.", "The gap of a halide in r²SCAN+rVV10 is typically 25 to 35% too narrow, by our tests."], "values": {"mean_charges_e": {"Rb": 0.87, "Hf": 2.56, "Br": -0.69, "F": -0.77}, "mean_basin_volumes_Å3": {"Rb": 27.9, "Hf": 11.5, "Br": 37.0, "F": 17.8}}, "structure": {"cell": {"a": 11.703, "b": 7.529, "c": 5.843, "beta": 102.88}, "sites": [["Rb", "4i", 0.3283, 0, 0.6674], ["Hf", "2a", 0, 0, 0], ["Br", "8j", 0.0999, 0.2502, 0.799], ["F", "4i", 0.1366, 0, 0.267]], "relaxed_in": "r²SCAN+rVV10", "starting_structure": "a calculated one from the Alexandria database"}, "ground_state": {"method": "r²SCAN+rVV10", "program": "our DFT code", "energy_above_hull_meV_per_atom": 52, "magnetic_order": "none"}, "run_times": {"this_property": ["Our DFT code, r²SCAN+rVV10 single point with Bader charges (9 atoms, 180 k-points): 13 s on 16 vCPUs (Intel Xeon)."]}}